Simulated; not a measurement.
{"formula": "Mg4Pt5Sn6", "space_group": "R3m", "property": "Mössbauer parameters", "of": {"nucleus": "119Sn"}, "method": {"name": "r²SCAN", "program": "dft", "known_error": "In our tests its isomer shifts missed 27 measured ones by 0.12 mm/s on average, and its splittings were typically a quarter off, and too large for tin(II)."}, "notes": ["The parameters are for atoms at rest. Velocities are for the γ ray of 23.87 keV. The splitting has the sign of eQVzz, for the excited level's tabulated quadrupole moment Q of −132 mb (Stone, IAEA, INDC(NDS)-0833, 2021). A site's number counts its element's sites in the structure's order.", "The isomer shift is against CaSnO₃ or SnO₂, from the density at the nucleus by a straight line that is fitted to the measured shifts of 27 sites. How well it ranks similar crystals hasn't been tested.", "Spin–orbit coupling is left out, which can move the gradients at and beside Pt and Sn. In our tests it moved some heavy elements' by next to nothing, and Bi's in Bi₂Se₃ by over half."], "values": {"sites": {"Sn1": {"isomer_shift_mm_per_s": 1.73, "quadrupole_splitting_mm_per_s": 0.05}, "Sn2": {"isomer_shift_mm_per_s": 1.86, "quadrupole_splitting_mm_per_s": -0.72, "Vzz_1e21_V_per_m2": 8.64, "asymmetry": 0, "Vzz_axis": "along c (towards a neighbouring Pt)"}, "Sn3": {"isomer_shift_mm_per_s": 1.74, "quadrupole_splitting_mm_per_s": -0.14}, "Sn4": {"isomer_shift_mm_per_s": 1.83, "quadrupole_splitting_mm_per_s": -0.08, "Vzz_1e21_V_per_m2": 0.91, "asymmetry": 0, "Vzz_axis": "along c (towards a neighbouring Pt)"}, "Sn5": {"isomer_shift_mm_per_s": 1.7, "quadrupole_splitting_mm_per_s": 0.17, "Vzz_1e21_V_per_m2": -2.09, "asymmetry": 0, "Vzz_axis": "along c (towards a neighbouring Pt)"}, "Sn6": {"isomer_shift_mm_per_s": 1.85, "quadrupole_splitting_mm_per_s": 0.21, "Vzz_1e21_V_per_m2": -2.56, "asymmetry": 0, "Vzz_axis": "along c (towards a neighbouring Pt)"}}, "mean_isomer_shift_mm_per_s": 1.79}, "structure": {"cell": {"a": 4.471, "c": 54.915}, "sites": [["Mg", "3a", 0, 0, 0], ["Mg", "3a", 0, 0, 0.1974], ["Mg", "3a", 0, 0, 0.3984], ["Mg", "3a", 0, 0, 0.7978], ["Pt", "3a", 0, 0, 0.049], ["Pt", "3a", 0, 0, 0.2491], ["Pt", "3a", 0, 0, 0.448], ["Pt", "3a", 0, 0, 0.6491], ["Pt", "3a", 0, 0, 0.8473], ["Sn", "3a", 0, 0, 0.0986], ["Sn", "3a", 0, 0, 0.3015], ["Sn", "3a", 0, 0, 0.4976], ["Sn", "3a", 0, 0, 0.599], ["Sn", "3a", 0, 0, 0.699], ["Sn", "3a", 0, 0, 0.8963]], "relaxed_in": "r²SCAN", "starting_structure": "a calculated one from the Materials Project"}, "ground_state": {"method": "r²SCAN", "program": "dft", "energy_above_hull_meV_per_atom": 0, "magnetic_order": "none"}, "notes_on_the_results": {"notes": ["At Sn1, a coarser mesh of k-points changes the quadrupole splitting by 0.03 mm/s.", "So its gradient, in 10²¹ V/m², isn't given as a value: Vzz = −0.61 along c (towards a neighbouring Pt) and η = 0.", "At Sn3, a coarser mesh of k-points changes the quadrupole splitting by 0.04 mm/s.", "So its gradient, in 10²¹ V/m², isn't given as a value: Vzz = +1.64 along c (towards a neighbouring Pt) and η = 0.", "At Sn4, a coarser mesh of k-points changes the quadrupole splitting by 0.02 mm/s.", "At Sn5, a coarser mesh of k-points changes the quadrupole splitting by 0.02 mm/s.", "At Sn6, a coarser mesh of k-points changes the quadrupole splitting by 0.03 mm/s.", "By Löwdin's projections, Sn2's valence shell holds 1.55 s and 2.85 p electrons, of which the p orbital along the axis of Vzz holds 0.89 electrons, and the two across it 0.98 each on average; Sn5's valence shell holds 1.60 s and 3.17 p electrons, of which the p orbital along the axis of Vzz holds 1.07 electrons, and the two across it 1.05 each on average; Sn6's valence shell holds 1.55 s and 2.86 p electrons, of which the p orbital along the axis of Vzz holds 0.96 electrons, and the two across it 0.95 each on average. These counts move charge from anions to cations, so they compare only between sites with like neighbours, and to about 0.03 electron. In our tests an imbalance of under 0.2 electron followed the gradient poorly. In a few test crystals an s electron was worth about +3.6 mm/s of shift, and a p electron −0.4."]}, "run_times": {"this_property": ["r²SCAN single point with electric field gradients, 2 runs (15 atoms): 10 s (361 k-points) and 14 s (675 k-points) on 16 vCPUs (AMD EPYC).", "r²SCAN single point (15 atoms, 361 k-points): 29 s on 16 vCPUs (AMD EPYC).", "Together these used 14 vCPU-minutes."]}}